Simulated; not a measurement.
{"formula": "RhPt3Cu", "space_group": "P2_1/m", "property": "orbital make-up of the electronic states", "method": {"name": "r²SCAN, with Löwdin's projections of the states", "program": "our DFT code", "known_error": "In our tests on 61 crystals, our DFT code and VASP agreed within 0.05 eV on a centre and 1 point on a share nine times in ten, but another choice of orbitals often changes a share by 10 to 60% of itself, and typically moves a centre by 0.1 eV, or by 0.3 for an early metal's d and 0.7 for a metal's p."}, "notes": ["Our DFT code projects the states on free atoms' orbitals, made orthogonal by Löwdin's method, and our own script averages over energy, so counts and shares are approximate.", "A shell's centre is the mean energy of the middle 80% of its filled states, over all its element's atoms, and its marks are the means around their 10% and 90% points. Its count includes its share of the bonds, so a formally empty shell has one too.", "Energies are from the Fermi level, and states are counted down to −12 eV. A shell may have gaps between its marks, so its centre is a mean and needn't be a level. Weight in a distant band can pull a mark far out, and the centre too.", "Densities of states are of both spins, and are converged to about 5%, except beside narrow peaks and in dips. Those at the Fermi level are averaged over about 0.1 eV, so beside a steep edge they take in its tail.", "The rest of the states lies in shells that aren't named, such as most elements' outer s, or in no orbital, as between the atoms. Most metals' empty p shells aren't projected on, so their neighbours' counts and shares take in part of that weight.", "These states are calculated without spin–orbit coupling, which would split Pt 5d.", "The remaining notes are on the crystal's structure and ground state.", "The magnetic orders were compared without spin–orbit coupling, which is strong on Rh, and can change which is lowest.", "r²SCAN can give a metal moments that are too large, or that the real one lacks, and can choose the wrong order."], "caution": "The crystal's structure or ground state is in some doubt; see the notes after the results.", "structure": {"cell": {"a": 4.691, "b": 4.526, "c": 7.172, "beta": 108.89}, "sites": [["Rh", "2e", 0.131, 0.25, 0.1026], ["Pt", "2e", 0.3311, 0.25, 0.4919], ["Pt", "2e", 0.5399, 0.25, 0.9035], ["Pt", "2e", 0.9412, 0.25, 0.7019], ["Cu", "2e", 0.7327, 0.25, 0.301]], "relaxed_in": "r²SCAN", "starting_structure": "a calculated one from the Alexandria database"}, "values": {"filled_shells": {"Rh 4d": {"electrons_per_atom": 8.2, "centre_eV": -2.81, "lower_mark_eV": -5.7, "upper_mark_eV": -0.4}, "Pt 5d": {"electrons_per_atom": 9.0, "centre_eV": -3.46, "lower_mark_eV": -5.9, "upper_mark_eV": -0.7}, "Cu 3d": {"electrons_per_atom": 9.7, "centre_eV": -2.32, "lower_mark_eV": -4.1, "upper_mark_eV": -0.9}}, "states_at_the_fermi_level_per_eV_per_atom": 1.23, "mean_states_per_eV_per_atom_in_ranges_from_the_fermi_level": {"−1.5 to 0 eV": 1.41, "−0.3 to 0 eV": 1.28, "0 to 0.3 eV": 1.02, "0 to 1.5 eV": 0.58}, "shares_at_the_fermi_level_percent": {"Pt 5d": 58, "Rh 4d": 31, "Cu 3d": 6, "the rest": 6}, "states_at_the_fermi_level_per_eV_per_atom_of_its_element": {"Rh 4d": 1.9, "Pt 5d": 1.18, "Cu 3d": 0.36}}, "ground_state": {"method": "r²SCAN", "program": "our DFT code", "energy_above_hull_meV_per_atom": 89, "magnetic_order": "ferromagnetic", "kind_of_order_is_decided_in_this_method": false}, "notes_on_the_results": {"notes": ["Within 1.5 eV of the Fermi level the density of states, per eV and atom and averaged over about 0.1 eV, is highest (1.79) at −0.85 eV. Within 1.5 eV of the Fermi level it is lowest (0.28) at the upper end of that range.", "The remaining notes are on the crystal's structure and ground state.", "The magnetic order is undecided, since the lowest states are too close to rank with confidence."]}, "run_times": {"this_property": ["Our DFT code, r²SCAN single point with density of states (10 atoms, 384 k-points, 2,250-point k-mesh for the density of states, spin-polarised): 4.4 min on 16 vCPUs (Intel Xeon)."]}}